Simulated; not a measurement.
{"formula": "LaAgOTe", "space_group": "P4/nmm", "property": "dielectric response", "method": {"name": "r²SCAN perturbation theory, at 0 K", "program": "dft", "known_error": "In our tests against measurements, in r²SCAN, electronic permittivities over 5, in transition metals' compounds, were typically 16% too high (12 crystals), and static ones under 20 in those compounds were 13% off (10, mostly measured at room temperature)."}, "notes": ["The indices and the reflectance, at normal incidence, hold well below the gap and above the vibrations, and the polarisability is by Clausius and Mossotti's relation. A single permittivity is a mean over directions, and the single index and the reflectance follow from the mean electronic permittivity. The principal indices are listed lowest first, and the birefringence is their spread.", "Tensors have x along a and y in the plane of a and b, and a Born tensor is that of the atom at its site's listed position, with a row for each direction of the field.", "The listed frequencies are harmonic, at Γ and transverse, with each degenerate set given once. Stability away from Γ wasn't calculated.", "The values leave out spin–orbit coupling.", "The remaining notes are on the crystal's structure and ground state.", "r²SCAN puts Cu's and Ag's filled d levels too high, so such a compound's gap is typically 0.6 to 1.1 eV too narrow, and can close.", "With spin–orbit coupling a gap in r²SCAN is usually too narrow, so it needn't be nearer the real one than the gap without."], "caution": "Some of these results are doubtful; see the notes after them.", "structure": {"origin_choice": 2, "cell": {"a": 4.236, "c": 9.983}, "sites": [["Ag", "2a", 0.75, 0.25, 0], ["La", "2c", 0.25, 0.25, 0.3838], ["O", "2b", 0.75, 0.25, 0.5], ["Te", "2c", 0.25, 0.25, 0.802]], "relaxed_in": "r²SCAN", "starting_structure": "a calculated one, made by putting other elements into a structure from the Materials Project or the Crystallography Open Database and relaxing it with the learned potential PET-OMat"}, "values": {"static_permittivity": 19.6, "electronic_permittivity": 7.46, "ionic_permittivity": 12.1, "refractive_index": 2.73, "principal_refractive_indices": [2.692, 2.749, 2.749], "birefringence": 0.057, "reflectance_below_the_gap": 0.215, "electronic_polarisability_Å3_per_formula_unit": 14.6, "static_permittivity_tensor": [[20.9, 0, 0], [0, 20.9, 0], [0, 0, 16.9]], "electronic_permittivity_tensor": [[7.56, 0, 0], [0, 7.56, 0], [0, 0, 7.25]], "born_charges_e": [{"site": "Ag", "mean": 1.01, "tensor": [[1.06, 0, 0], [0, 1.06, 0], [0, 0, 0.92]]}, {"site": "La", "mean": 4.81, "tensor": [[4.7, 0, 0], [0, 4.7, 0], [0, 0, 5.03]]}, {"site": "O", "mean": -3.5, "tensor": [[-3.29, 0, 0], [0, -3.29, 0], [0, 0, -3.91]]}, {"site": "Te", "mean": -2.32, "tensor": [[-2.46, 0, 0], [0, -2.46, 0], [0, 0, -2.03]]}], "infrared_active_frequencies_cm-1": [47, 76, 86, 125, 267, 406], "permittivity_that_each_adds": [0.0, 0.75, 4.81, 1.3, 4.08, 1.16], "other_optical_frequencies_cm-1": [66, 72, 109, 123, 127, 175, 294, 383], "highest_polar_longitudinal_frequency_cm-1": 498}, "ground_state": {"method": "r²SCAN", "program": "dft", "energy_above_hull_meV_per_atom": 0, "magnetic_order": "none"}, "notes_on_the_results": {"notes": ["The k-mesh may be coarse for the vibrations. It wasn't refined further, since a small error in their forces would change the static permittivity by under 4%.", "Of the 12.1 that the ions add to the mean permittivity, 4.81 comes from the vibration at 86 cm⁻¹ (kinetic energy 67% Te, 20% La and 12% Ag), 4.08 from that at 267 cm⁻¹ (91% O) and 1.30 from that at 125 cm⁻¹ (53% Te and 44% Ag). The lowest vibration that adds 0.1 or more is at 76 cm⁻¹ (56% La, 28% Ag and 13% Te), and adds 0.75. The polar vibrations' mean frequency, weighted by what each adds and taken over inverse squares, is 114 cm⁻¹.", "The lowest optical vibration's kinetic energy is 61% Ag and 36% La, and the highest one's 92% O.", "The structure's symmetry forbids piezoelectricity."]}, "run_times": {"this_property": ["r²SCAN DFPT Γ-point phonons, permittivity and Born charges with their ground state (8 atoms, 100 k-points, further k-points of its own for the field's response): 32 s on 16 vCPUs (AMD EPYC)."]}}